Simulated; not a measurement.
{"formula": "YSc3Ni2", "space_group": "Pmc2_1", "property": "relaxed structure and formation energy", "method": {"name": "r²SCAN", "program": "dft", "known_error": "On alloys and other crystals with few anions or none in our tests, it missed measured formation enthalpies by 0.05 eV per atom and volumes by 1.5% on average. Its competing phases and elements may have used any of our builds. Put on one zero, their energies agreed within 0.13 meV per atom in nine of ten, but about one magnetic run in fifty ended in another state."}, "notes": ["A learned potential took the relaxation's first steps, and DFT finished it. No distortion of lower symmetry was looked for, except any that an order of spins or orbitals brings, so the crystal may be unstable against one.", "The hull is built from a list of measured and predicted phases of these elements, in the same method. Most of those were relaxed by a learned potential and then loosely by DFT, which in a few left the potential's cell as it was.", "In our tests the cohesive energies of 22 transition metals missed by 0.4 eV per atom on average, and a compound carries its elements' errors in proportion.", "The states at the Fermi level are averaged over about 0.1 eV.", "A label such as Sc1 counts that element's sites, in the structure's order.", "The formation energy is relative to hcp Y (ferromagnetic in r²SCAN, unlike the real metal; the moments lower that metal by about 40 meV per Y atom), hcp Sc (ferromagnetic in r²SCAN, unlike the real metal; the moments lower that metal by about 40 meV per Sc atom) and ferromagnetic fcc Ni.", "Our list of phases has no other structure of this formula, so none was compared."], "values": {"formation_energy_eV_per_atom": -0.272, "energy_above_hull_meV_per_atom": 52, "cohesive_energy_eV_per_atom": 4.52, "band_gap_eV": 0.0, "states_at_fermi_level_per_eV_per_atom": 0.89, "unenhanced_sommerfeld_coefficient_mJ_per_K2_per_mol_of_atoms": 2.1, "density_g_per_cm3": 4.6, "volume_Å3_per_atom": 20.52, "magnetic_order": "none", "dimensions_of_bonding": 3, "is_polar": true, "nearest_neighbours_Å": {"Sc–Ni": 2.53, "Y–Ni": 2.82}, "neighbours": {"Y": "4 Ni at 2.82 Å, 6 Sc at 3.35 to 3.48 Å and 2 Y at 3.43 Å", "Sc1": "3 Ni (2 at 2.59 and 1 at 2.60 Å), 8 Sc at 3.30 to 3.43 Å and 2 Y at 3.35 and 3.48 Å", "Sc2": "3 Ni (2 at 2.53 and 1 at 2.81 Å), 6 Sc at 3.27 to 3.43 Å and 4 Y (2 at 3.39 and 2 at 3.46 Å)", "Sc3": "4 Ni (2 at 2.76 and 2 at 2.82 Å) and 8 Sc at 3.27 to 3.43 Å", "Ni1": "7 Sc at 2.53 to 2.82 Å", "Ni2": "3 Sc (2 at 2.59 and 1 at 2.81 Å) and 4 Y at 2.82 Å"}, "shortest_distances_of_other_pairs_Å": {"Ni–Ni": 3.43}, "lowest_mixture_of_other_formulas": [{"formula": "Sc2Ni", "space_group": "Pnma", "share_of_atoms": 0.5, "formation_energy_eV_per_atom": -0.337, "structure_is_by_analogy": true}, {"formula": "ScNi", "space_group": "Pm-3m", "share_of_atoms": 0.333, "formation_energy_eV_per_atom": -0.466, "structure_is_from": "the Materials Project"}, {"formula": "Y", "share_of_atoms": 0.167}], "energy_above_that_mixture_meV_per_atom": 52}, "structure": {"cell": {"a": 3.425, "b": 8.881, "c": 8.095}, "sites": [["Y", "2a", 0, 0.0691, 0], ["Sc", "2a", 0, 0.2922, 0.3336], ["Sc", "2b", 0.5, 0.2253, 0.6824], ["Sc", "2b", 0.5, 0.4382, 0.0168], ["Ni", "2a", 0, 0.4278, 0.741], ["Ni", "2b", 0.5, 0.0792, 0.277]], "relaxed_in": "r²SCAN", "before_relaxation": {"source": "a calculated one from the Alexandria database", "space_group": "Pmc2_1", "cell": {"a": 3.477, "b": 8.907, "c": 7.997}, "sites": [["Y", "2a", 0, 0.0722, 0], ["Sc", "2a", 0, 0.2954, 0.3392], ["Sc", "2b", 0.5, 0.2219, 0.6796], ["Sc", "2b", 0.5, 0.4369, 0.0194], ["Ni", "2a", 0, 0.4241, 0.7416], ["Ni", "2b", 0.5, 0.0847, 0.2807]]}}, "notes_on_the_results": {"notes": ["No lower state came from starting with parallel or opposed spins. The first, coarse run had moments, which died in the relaxation."]}, "run_times": {"relaxation_and_ground_state": ["The learned potential PET-OMat, first guess at the structure, which DFT may not use (12 atoms): 9 s on 4 vCPUs (Intel Xeon).", "r²SCAN single point, 14 runs (12 atoms): from 36 s (126 k-points, light settings) to 2.2 min (126 k-points, spin-polarised, light settings) on 4 vCPUs (Intel Xeon), summing to 22 min.", "r²SCAN single point, 7 runs (12 atoms, 126 k-points, spin-polarised, light settings): 37 s to 1.7 min each on 16 vCPUs (Intel Xeon), summing to 7.6 min.", "r²SCAN relaxation, 2 runs (12 atoms, 192 k-points, spin-polarised): 3.0 min (7 steps) and 3.0 min (6 steps) on 16 vCPUs (Intel Xeon).", "r²SCAN single point with band energies (12 atoms, 192 k-points, bands at 179 k-points): 40 s on 16 vCPUs (Intel Xeon).", "Together these used 5.3 vCPU-hours."]}}